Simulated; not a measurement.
{"formula": "YFeAl4", "space_group": "Pmma", "property": "relaxed structure and formation energy", "method": {"name": "r²SCAN", "program": "dft", "known_error": "On magnetic metals in our tests, it missed measured formation enthalpies by 0.08 eV per atom and volumes by 2% on average. Its competing phases and elements may have used one too. Put on one zero, their energies agreed within 0.13 meV per atom in nine of ten, but about one magnetic run in fifty ended in another state."}, "notes": ["A learned potential took the relaxation's first steps, and DFT finished it. No distortion of lower symmetry was looked for, except any that an order of spins or orbitals brings, so the crystal may be unstable against one.", "The hull is built from a list of measured and predicted phases of these elements, in the same method. Most of those were relaxed by a learned potential and then loosely by DFT, which in a few left the potential's cell as it was.", "In our tests the cohesive energies of 22 transition metals missed by 0.4 eV per atom on average, and a compound carries its elements' errors in proportion.", "The states at the Fermi level are averaged over about 0.1 eV.", "A label such as Al1 counts that element's sites, in the structure's order.", "r²SCAN puts the magnetic metals Cr, Fe and Co too low in energy beside many of their compounds, so one that has been made can seem unstable, most of all where that element is among its competing phases. In our tests, the formation energies of CoSb, Co₂P, Zr₂Co, HfCo₂, FeGe, FeSi and Cr₃Si lay about 0.1 to 0.2 eV per atom above measured ones, but those of Pt's alloys with Cr or Fe (CrPt₃, FePt, FePt₃ and Fe₃Pt) lay about as far below.", "r²SCAN can give a metal moments that are too large, or that the real one lacks, and can choose the wrong order."], "structure": {"cell": {"a": 7.636, "b": 4.003, "c": 6.734}, "sites": [["Y", "2e", 0.25, 0, 0.3786], ["Fe", "2e", 0.25, 0, 0.8085], ["Al", "2a", 0, 0, 0], ["Al", "2f", 0.25, 0.5, 0.0404], ["Al", "4j", 0.0694, 0.5, 0.6943]], "relaxed_in": "r²SCAN", "before_relaxation": {"source": "a calculated one from the Alexandria database", "space_group": "Pmma", "cell": {"a": 7.63, "b": 4.013, "c": 6.754}, "sites": [["Y", "2e", 0.25, 0, 0.3807], ["Fe", "2e", 0.25, 0, 0.8081], ["Al", "2a", 0, 0, 0], ["Al", "2f", 0.25, 0.5, 0.0397], ["Al", "4j", 0.0701, 0.5, 0.6932]]}}, "values": {"formation_energy_eV_per_atom": -0.393, "energy_above_hull_meV_per_atom": 42, "cohesive_energy_eV_per_atom": 4.25, "band_gap_eV": 0.0, "states_at_fermi_level_per_eV_per_atom": 0.37, "unenhanced_sommerfeld_coefficient_mJ_per_K2_per_mol_of_atoms": 0.88, "density_g_per_cm3": 4.08, "volume_Å3_per_atom": 17.15, "magnetic_order": "antiferromagnetic", "kind_of_order_is_decided_in_this_method": true, "net_moment_μB_per_formula_unit": 0.0, "dimensions_of_bonding": 3, "is_polar": false, "nearest_neighbours_Å": {"Fe–Al": 2.3, "Y–Fe": 2.89}, "neighbours": {"Y": "1 Fe at 2.89 Å and 12 Al at 3.03 to 3.23 Å", "Fe": "8 Al (2 at 2.30, 2 at 2.54 and 4 at 2.55 Å) and 1 Y at 2.89 Å", "Al1": "2 Fe at 2.30 Å (180° apart), 8 Al (4 at 2.78 and 4 at 2.92 Å) and 2 Y at 3.18 Å [distorted cuboctahedron]", "Al2": "2 Fe at 2.54 Å, 8 Al (2 at 2.71, 4 at 2.78 and 2 at 3.02 Å) and 2 Y at 3.03 Å [distorted cuboctahedron]", "Al3": "2 Fe at 2.55 Å, 6 Al at 2.71 to 3.02 Å and 4 Y (2 at 3.19 and 2 at 3.23 Å)"}, "lowest_mixture_of_other_formulas": [{"formula": "YFe3Al9", "space_group": "C2/m", "share_of_atoms": 0.433, "formation_energy_eV_per_atom": -0.344, "structure_is_from": "the Materials Project"}, {"formula": "YAl2", "space_group": "Fd-3m", "share_of_atoms": 0.35, "formation_energy_eV_per_atom": -0.581, "structure_is_from": "the Materials Project"}, {"formula": "YFe4Al8", "space_group": "I4/mmm", "share_of_atoms": 0.217, "formation_energy_eV_per_atom": -0.379, "structure_is_from": "the Materials Project"}], "energy_above_that_mixture_meV_per_atom": 42}, "notes_on_the_results": {"notes": ["The formation energy is relative to hcp Y (ferromagnetic in r²SCAN, unlike the real metal; the moments lower it by about 40 meV per atom), ferromagnetic bcc Fe and fcc Al.", "Learned potentials relaxed some other structures of this formula and put them higher, and DFT didn't calculate them. The nearest is in space group Cmcm, and is estimated to lie about 60 meV per atom higher.", "The relaxed crystal is itself among the listed phases, one from Alexandria."]}, "run_times": {"relaxation_and_ground_state": ["The learned potential PET-OMat, first guess at the structure, which DFT may not use (12 atoms): 8 s on 4 vCPUs (Intel Xeon).", "r²SCAN single point, 3 runs (12 atoms): from 12 s (224 k-points, light settings) to 17 s (54 k-points, spin-polarised) on 4 vCPUs (AMD EPYC), summing to 43 s.", "r²SCAN single point, 22 runs (spin-polarised): from 8 s (12 atoms, 250 k-points, light settings) to 31 s (24 atoms, 240 k-points) on 16 vCPUs (AMD EPYC), summing to 6.1 min.", "r²SCAN relaxation, 9 runs (spin-polarised): from 14 s (12 atoms, 200 k-points, 5 steps) to 44 s (12 atoms, 450 k-points, 4 steps) on 16 vCPUs, summing to 3.5 min.", "r²SCAN single point, 6 runs (spin-polarised, light settings): from 20 s (12 atoms, 200 k-points) to 39 s (24 atoms, 120 k-points) on 16 vCPUs (AMD EPYC), summing to 3.0 min.", "r²SCAN single point with band energies (24 atoms, 240 k-points, bands at 120 k-points, spin-polarised): 40 s on 16 vCPUs (AMD EPYC).", "Together these used 3.6 vCPU-hours."]}}